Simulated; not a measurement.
{"formula": "CsZn2Br5", "space_group": "P2_1/m", "property": "spin–orbit splittings at the band edges", "method": {"name": "r²SCAN with spin–orbit coupling", "program": "dft", "known_error": "In our tests on 11 semiconductors with no atom heavier than tellurium, r²SCAN's split-off energies were typically 5% under the measured ones (in Carrier and Wei, arXiv:cond-mat/0403409), while its gaps are usually too narrow, and its spin splittings have had only one test against measurement (Sakano et al., arXiv:1205.3005)."}, "notes": ["The bands, and so the gap, were made self-consistent with spin–orbit coupling, with no atom moved.", "The crystal has an inversion, which with time reversal keeps every level twofold, so no band's spins are split.", "The remaining notes are on the crystal's structure and ground state.", "The gap of a halide in r²SCAN+rVV10 is typically 25 to 35% too narrow, by our tests."], "values": {"r²SCAN_gap_without_the_coupling_eV": 3.83, "r²SCAN_gap_with_the_coupling_eV": 3.72, "valence_top_at": "Γ", "conduction_bottom_at": "Γ", "valence_spin_splitting_meV": 0, "valence_spin_splitting_coefficient_α_eV_Å": 0, "conduction_spin_splitting_meV": 0, "conduction_spin_splitting_coefficient_α_eV_Å": 0}, "structure": {"cell": {"a": 8.05, "b": 6.004, "c": 11.215, "beta": 109.36}, "sites": [["Cs", "2e", 0.0219, 0.25, 0.267], ["Zn", "2e", 0.3812, 0.25, 0.0487], ["Zn", "2e", 0.4623, 0.25, 0.6929], ["Br", "2e", 0.0862, 0.25, 0.9382], ["Br", "2e", 0.16, 0.25, 0.6116], ["Br", "2e", 0.5254, 0.25, 0.2673], ["Br", "2e", 0.5957, 0.25, 0.9375], ["Br", "2e", 0.6947, 0.25, 0.6175]], "relaxed_in": "r²SCAN+rVV10", "starting_structure": "a guess, made by putting other elements into another crystal's structure, and relaxing or resizing it with learned potentials"}, "ground_state": {"method": "r²SCAN+rVV10", "program": "dft", "energy_above_hull_meV_per_atom": 49, "magnetic_order": "none"}, "notes_on_the_results": {"notes": ["Without the coupling, neither edge is a threefold level that lies clear of the other bands, so no split-off energy is given."]}, "run_times": {"this_property": ["r²SCAN single point (16 atoms, 24 k-points): 13 s on 4 vCPUs (Intel Xeon).", "r²SCAN single point (16 atoms, 72 k-points): 9 s on 16 vCPUs (Intel Xeon).", "r²SCAN single point with band energies (16 atoms, 24 k-points, bands at 60 k-points): 13 s on 16 vCPUs (Intel Xeon).", "r²SCAN single point with band energies (16 atoms, 24 k-points, bands at 5 k-points): 17 s on 4 vCPUs (Intel Xeon).", "r²SCAN+SOC single point with band energies (16 atoms, 24 k-points, with a search for the band edges over many further k-points): 41 s on 16 vCPUs (Intel Xeon).", "Together these used 19 vCPU-minutes."]}}